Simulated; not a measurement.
{"guest": "Mo", "face": "NiSi(010)", "about": "Mo in place of Si, from the face inwards. That bears on whether it gathers at the face of a growing film of NiSi, or is buried in it. The face was cut from the crystal with a = 5.16, b = 3.36, c = 5.60 Å, with Ni and Si outermost.", "method": "Plane-wave PAW DFT in VASP 6.6.1, with its usual datasets at 450 eV. rev-vdW-DF2 made the structures, from the proposals of the learned potential PET-MAD. RPBE, BEEF-vdW and r²SCAN+rVV10 are single points on those, with all lengths scaled to each one's own lattice. The face is an ideal one, in a small cell with no other defect, and energies are electronic unless they say otherwise. The slab is Ni28Si28, 10.0 Å thick with its lowest 16 atoms held, in a cell of 0.58 nm² by 23.6 Å. Its k-mesh is 3×3 for structures and 5×5 for energies, which are extrapolated from a Gaussian smearing of 0.2 eV, and have a dipole correction. The slab's runs have no spin, and each state was tested for a magnet from one start in rev-vdW-DF2. Against rev-vdW-DF2's, lengths are +1.0% in RPBE, +0.5% in BEEF-vdW, -0.8% in r²SCAN+rVV10. The guest is counted from solid Mo, and the atom that it replaces from solid Si, which needn't be in equilibrium with this compound.", "search": "One Si atom was replaced in each of 4 of its planes. At each site, PET-MAD relaxed 32 starts up to 1.5 Å off the site, and DFT the lowest one or two that stayed within 2.4 Å of it and left the other atoms on theirs. Any structure in which whole planes of the film had slid was set aside, even if lower, since these values are for the unfaulted film. The guest may be lower between the atoms, on top of the face, or where a neighbour has filled the site, none of which is sought here, and nor is any barrier.", "known_errors": ["Our check against measurements, mostly quoted ones, had only lone atoms in pure metals, with no halogen and only two on a lattice site. It added the interstitials' zero-point energies. For the deepest H's energy against the enthalpy of solution in the bulk, in 14 cases (H), rev-vdW-DF2 was off by a mean 0.11 eV (24% of their mean size), and by 21% in the changes between them, which met our mark. The first figure is 42% in RPBE, 52% in BEEF-vdW and 23% in r²SCAN+rVV10. For the face's state against the deepest, beside the enthalpy of segregation, in 15 cases (C, S, Si and H), rev-vdW-DF2 was off by a mean 0.29 eV (23% of their mean size), and by 56% in the changes between them, which missed our mark. The first figure is 25% in RPBE, 25% in BEEF-vdW and 30% in r²SCAN+rVV10. Those on a lattice site were off by 0.70 eV (50%) and 0.75 eV (79%), against measurements that we had marked beforehand as weak.", "In random samples, the differences between a case's states and tops moved by a mean 0.01 eV (1% of their mean size) and at most 0.10 eV, in 174 cases, with two more k-points each way in rev-vdW-DF2. Lone atoms' formation energies then moved by a mean 0.01 eV (1% of their mean size) and at most 0.14 eV, in 171 cases. The Bader charges' grid wasn't tested.", "Our DFT code, a second code with its own datasets, differed on the energies between states and tops by a mean 0.02 eV (1% of their mean size) and at most 0.14 eV, in 122 cases, and in r²SCAN+rVV10 by a mean 0.02 eV (1% of their mean size) and at most 0.15 eV, in 122 cases. It didn't repeat the formation energies.", "On lattice sites, a larger slab moved those differences in rev-vdW-DF2 by a mean 0.11 eV (13% of their mean size) and at most 0.53 eV, in 18 cases, and the formation energies by a mean 0.09 eV (5% of their mean size) and at most 0.59 eV, in 20 cases.", "Between the atoms, a larger slab moved those differences in rev-vdW-DF2 by a mean 0.08 eV (4% of their mean size) and at most 0.37 eV, in 9 cases, and the formation energies by a mean 0.05 eV (4% of their mean size) and at most 0.20 eV, in 9 cases.", "With three times the starts, on the same potential, 1 of 119 states and 1 of 15 tops were new or over 0.05 eV lower."], "sites": [{"site_under_the_outermost_atoms_Å": 0.0, "the_guest_lies": "in the site", "formation_energy_eV": {"rev-vdW-DF2": 2.39, "RPBE": 2.21, "BEEF-vdW": 2.18, "r²SCAN+rVV10": 2.39, "range": "0.21 eV, 9% of their mean size", "signs": "agree"}, "energy_over_that_at_5.0_Å_eV": {"rev-vdW-DF2": -0.54, "RPBE": -0.59, "BEEF-vdW": -0.61, "r²SCAN+rVV10": -0.68, "range": "0.14 eV, 23% of their mean size", "signs": "agree"}, "in_rev-vdW-DF2": {"move_off_the_site_Å": 0.42, "height_over_the_clean_face's_outermost_atoms_Å": 0.14, "nearest_neighbours_Å": {"Ni": [2.42, 2.54, 2.56, 2.66], "Si": [2.65, 2.67, 2.93]}, "bader_charge_e": 0.52, "largest_move_of_a_film_atom_Å": 0.29, "it_and_its_neighbours_Å": "Mo 0.00 0.00 0.14; Ni 1.29 -0.10 -1.91; Ni -1.01 -1.44 -1.69; Ni -1.31 2.20 -0.02; Si 0.22 1.99 -1.60; Ni -2.65 -0.12 -0.08; Si 2.59 0.63 0.07; Si -0.60 -2.86 0.16"}}, {"site_under_the_outermost_atoms_Å": 1.6, "the_guest_lies": "in the site", "formation_energy_eV": {"rev-vdW-DF2": 1.76, "RPBE": 1.54, "BEEF-vdW": 1.48, "r²SCAN+rVV10": 1.78, "range": "0.30 eV, 18% of their mean size", "signs": "agree"}, "energy_over_that_at_5.0_Å_eV": {"rev-vdW-DF2": -1.18, "RPBE": -1.27, "BEEF-vdW": -1.31, "r²SCAN+rVV10": -1.29, "range": "0.13 eV, 10% of their mean size", "signs": "agree"}, "in_rev-vdW-DF2": {"move_off_the_site_Å": 0.67, "height_over_the_clean_face's_outermost_atoms_Å": -1.34, "nearest_neighbours_Å": {"Ni": [2.38, 2.52, 2.64, 2.64, 2.84, 2.89], "Si": [2.4, 2.55, 2.66, 2.87]}, "bader_charge_e": 0.37, "largest_move_of_a_film_atom_Å": 1.5, "it_and_its_neighbours_Å": "Mo 0.00 0.00 -1.34; Ni 1.25 1.34 0.18; Si -2.01 -0.53 -0.14; Ni -0.13 -1.20 -3.55; Si 1.84 -1.00 0.12; Ni -0.32 2.61 -1.58; Ni 1.11 1.23 -3.39; Si -0.91 -2.47 -1.70; Ni 1.43 -2.42 -1.78; Si 2.64 1.10 -1.60; Ni -2.60 1.25 -1.50"}}, {"site_under_the_outermost_atoms_Å": 3.3, "the_guest_lies": "in the site", "formation_energy_eV": {"rev-vdW-DF2": 2.13, "RPBE": 1.89, "BEEF-vdW": 1.82, "r²SCAN+rVV10": 2.15, "range": "0.33 eV, 17% of their mean size", "signs": "agree"}, "energy_over_that_at_5.0_Å_eV": {"rev-vdW-DF2": -0.8, "RPBE": -0.92, "BEEF-vdW": -0.97, "r²SCAN+rVV10": -0.92, "range": "0.17 eV, 19% of their mean size", "signs": "agree"}, "in_rev-vdW-DF2": {"move_off_the_site_Å": 0.65, "height_over_the_clean_face's_outermost_atoms_Å": -2.96, "nearest_neighbours_Å": {"Si": [2.47, 2.59, 2.74, 2.77, 2.95, 2.95], "Ni": [2.48, 2.5, 2.7, 2.72, 2.73, 2.87, 2.88]}, "bader_charge_e": 0.49, "largest_move_of_a_film_atom_Å": 1.01, "it_and_its_neighbours_Å": "Mo 0.00 0.00 -2.96; Si 0.23 2.12 -1.70; Ni -1.35 -1.45 -1.48; Ni 1.19 0.17 -5.15; Si 1.07 -1.82 -1.47; Ni -2.67 0.01 -3.32; Ni -1.16 -1.28 -5.06; Ni 1.89 0.29 -1.01; Si 2.54 0.95 -3.31; Si -0.38 0.23 -0.23; Ni 2.52 -1.32 -3.33; Ni -1.46 2.46 -3.28; Si -0.93 -2.78 -3.29; Si 0.10 2.23 -4.90"}}, {"site_under_the_outermost_atoms_Å": 5.0, "the_guest_lies": "in the site", "formation_energy_eV": {"rev-vdW-DF2": 2.93, "RPBE": 2.8, "BEEF-vdW": 2.79, "r²SCAN+rVV10": 3.08, "range": "0.29 eV, 10% of their mean size", "signs": "agree"}, "in_rev-vdW-DF2": {"move_off_the_site_Å": 0.41, "height_over_the_clean_face's_outermost_atoms_Å": -4.75, "nearest_neighbours_Å": {"Ni": [2.39, 2.4, 2.47, 2.58, 2.58, 2.66], "Si": [2.57, 2.78, 2.88]}, "bader_charge_e": 0.64, "largest_move_of_a_film_atom_Å": 0.5, "it_and_its_neighbours_Å": "Mo 0.00 0.00 -4.75; Ni 0.16 -1.58 -2.96; Ni 0.21 -1.32 -6.74; Ni 1.50 1.24 -3.23; Si -2.02 -0.45 -3.21; Ni -2.31 1.12 -4.95; Ni -0.03 2.57 -4.94; Ni 1.43 1.14 -6.67; Si -1.99 -0.41 -6.64; Si -0.48 -2.84 -4.94"}}], "doubts": ["Some of these results are doubtful; see the notes after them."], "notes_on_the_results": {"doubts": ["The state at 1.6 Å has one of the film's atoms 1.5 Å off its site, so its energy includes that rearrangement.", "The state at 1.6 Å isn't the lowest that was found. A structure with one of the film's atoms moved by over 1.5 Å lies 0.07 eV lower, in rev-vdW-DF2 on the structures' mesh, and such structures weren't sought for themselves."]}, "run_times": ["rev-vdW-DF2 single points on a crystal at several volumes in VASP, 3 runs (1 to 8 atoms): 353 to 1,259 s each on 16 vCPUs (AMD EPYC).", "RPBE single points on a crystal at several volumes in VASP, 3 runs (1 to 8 atoms): 23 to 200 s each on 16 vCPUs (AMD EPYC).", "BEEF-vdW single points on a crystal at several volumes in VASP, 3 runs (1 to 8 atoms): 395 to 592 s each on 16 vCPUs (AMD EPYC).", "r²SCAN+rVV10 single points on a crystal at several volumes in VASP, 3 runs (1 to 8 atoms): 94 to 719 s each on 16 vCPUs (AMD EPYC).", "a search with the learned potential PET-MAD, 5 runs (56 atoms): 50 to 120 s each on 16 vCPUs (AMD EPYC, Intel Xeon).", "rev-vdW-DF2 relaxation of a slab in VASP, with the learned potential PET-MAD choosing the steps, 10 runs (56 atoms): 355 to 1,524 s each on 16 vCPUs (AMD EPYC, Intel Xeon).", "rev-vdW-DF2 single point on a slab in VASP, with Bader's charges by critic2, 6 runs (56 atoms): 396 to 687 s each on 16 vCPUs (AMD EPYC, Intel Xeon).", "RPBE, BEEF-vdW and r²SCAN+rVV10 single points on a slab in VASP, 5 runs (56 atoms): 1,999 to 3,483 s each on 16 vCPUs (AMD EPYC, Intel Xeon).", "rev-vdW-DF2 test for spin in VASP, 5 runs (56 atoms): 859 to 5,756 s each on 16 vCPUs (AMD EPYC, Intel Xeon)."]}